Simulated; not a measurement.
{"step": "CH2CNCH2* → CH2CN* + CH2*", "face": "NiSi₂(111)", "about": "Part of a network of reactions for the thermal atomic layer deposition of NiSi2 on itself. The slab was cut from the crystal at rev-vdW-DF2's lattice (a = 5.437 Å), and is 10.9 Å thick, with its lowest 50% of atoms held and Si outermost. In rev-vdW-DF2 it had the lowest surface energy of 18 endings of 9 low-index faces that aren't polar, each in its smallest cell, at chemical potentials midway between those of the film's equilibria with its two neighbouring solids. In rev-vdW-DF2's tests of this slab with Cl, CO and an adatom, a finer k-mesh than the energies' moved an energy of adsorption by up to 0.02 eV (2.5%), a wider cell (where the site was the same) by 0.009 eV (1.1%), and more held layers by 0.01 eV (1.2%), where the percentages are of those energies' mean size.", "method": "Plane-wave PAW DFT in our DFT code. rev-vdW-DF2 made the structures and vibrations, from starts that learned potentials proposed, and r²SCAN+rVV10, optB88-vdW and RPBE are single points on those structures. optB88-vdW is close kin to rev-vdW-DF2, so their agreement shows little, and RPBE has no dispersion, so it binds large fragments too weakly. A star marks what is adsorbed. Each fragment is alone in its cell on a clean face, where a film that grows is crowded and rough. Energies are electronic, with no zero-point energy unless they say so. The slab is Ni36Si72, with its lowest 54 atoms held, in a cell of 1.15 nm² by 27.5 Å, with a dipole correction. Its k-mesh is 2×2 shifted for structures and 3×3 shifted for energies, which are extrapolated from a Gaussian smearing of 0.2 eV. Each energy had a search for lower electronic states. rev-vdW-DF2's also tested for a magnet, and the other methods have spin only where it found one. Wavenumbers are with the slab held still, so by the reduced mass the stretch of a bond to one of its atoms is too low, by up to about half where that atom is much the lighter. Reactants and products are each at their lowest found, and apart, from runs that aren't among those timed here. Atoms count as bonded within 1.22 times the sum of their covalent radii plus 0.1 Å, and hollows of different stacking aren't told apart.", "search": "The learned potential PET-MAD began 18 scans and 40 guesses with the bonds half made, and refined the lowest, which it also tried at 24 other places. Another learned potential climbed from 32 copies of the lowest tops. DFT tried 2 of the lowest paths, and a lower one may exist. Moves between sites and conformers are taken to be faster than the step. One calculator jumped between all these structures, which is the likely cause of any warning on its trajectory's energy.", "known_errors": ["Against 15 barriers of small molecules on Ru, Rh, Ir and NiAl, derived from measurements (three are those of functionals that match molecular beams, one of them RPBE), the mean absolute error was 0.41 eV (46% of the mean size) in rev-vdW-DF2, 0.50 (55%) in r²SCAN+rVV10, 0.35 (39%) in optB88-vdW and 0.16 (18%) in RPBE. On average rev-vdW-DF2 put the 7 from the gas 0.56 eV (77%) too low, the 5 splittings on the surface 0.29 eV (31%) too low and the 3 recombinations 0.28 eV (22%) too high. In rev-vdW-DF2, 29 differences between them of over 0.2 eV (0.87 on average) were 58% off, and 86% had the right sign. So rev-vdW-DF2 missed our pass mark (0.2 eV and 25%, with differences under 50% off and 85% right in sign). RPBE met it. Trends between faces are barely tested. No measured case had a halogen, a precursor or a large ligand, or was on Mo or a silicide.", "A random 162 steps were searched again on PET-MAD alone, about three times as hard and from another seed. In rev-vdW-DF2 its top was over 0.1 eV lower (about 14% of a typical barrier) in 24, and that much higher in 11. Only 10 of the lower ones were converged saddles that lead to the products, and those were at most 0.5 eV lower.", "As a test of the program alone, VASP made r²SCAN+rVV10 single points on the same structures for 1099 steps of smaller fragments without spin. Its barriers differed from our DFT code's by a mean 0.004 eV (0.6% of their mean size), and by at most 0.03."], "outcome": "The top is a saddle that was converged on DFT's forces, with a negative curvature along its mode. DFT relaxations from its two sides gave the structures before and after it. Those could stop at 0.05 eV/Å, so either may be a shelf and no true minimum.", "top_above_the_reactants_eV": {"rev-vdW-DF2": 0.99, "r²SCAN+rVV10": 1.0, "optB88-vdW": 0.87, "RPBE": 0.82, "range": "0.18 eV, 20% of their mean size (0.13 eV without RPBE)"}, "reaction_energy_eV": {"rev-vdW-DF2": 0.07, "r²SCAN+rVV10": 0.08, "optB88-vdW": -0.02, "RPBE": -0.02, "range": "0.10 eV, of values near zero (0.10 eV without RPBE)", "signs": "too near zero to tell"}, "rates": {"about": "By transition-state theory, at kT/h over the highest in free energy of the top and the two sides, with no tunnelling, diffusion or count of equivalent paths. Where two fragments meet, a constant is per site, and is to be multiplied by both coverages. The adsorbate's atoms vibrate harmonically on a rigid slab, with imaginary modes and those under 50 cm⁻¹ raised to that, which understates the entropy of what is loosely bound.", "°C": [200, 300, 400], "forward": {"rev-vdW-DF2_zero_point_change_to_the_top_eV": -0.09, "rev-vdW-DF2_prefactor_over_the_top_at_300_°C_per_s": "7.0e+13", "log10_rate_constant_per_s": {"rev-vdW-DF2": [4.1, 5.9, 7.2], "r²SCAN+rVV10": [4.0, 5.8, 7.1], "optB88-vdW": [5.4, 7.0, 8.1], "RPBE": [5.9, 7.4, 8.5], "range": [1.9, 1.6, 1.4], "range_without_RPBE": [1.4, 1.2, 1.0]}}, "backward": {"rev-vdW-DF2_zero_point_change_to_the_top_eV": 0.0, "rev-vdW-DF2_prefactor_over_the_top_at_300_°C_per_s": "1.2e+13", "log10_rate_constant_per_s": {"rev-vdW-DF2": [3.3, 5.0, 6.3], "r²SCAN+rVV10": [3.3, 5.0, 6.3], "optB88-vdW": [3.6, 5.3, 6.4], "RPBE": [4.1, 5.7, 6.8], "range": [0.8, 0.7, 0.5], "range_without_RPBE": [0.3, 0.3, 0.1]}}}, "in_rev-vdW-DF2": {"apart": {"CH2CNCH2*": "C to 1 Si (×2); C to 1 Ni", "CH2*": "C to 1 Ni and 1 Si", "CH2CN*": "C to 1 Si; N to 1 Si"}, "along_the_path": {"before": {"eV_against_the_top_on_the_structures_mesh": -0.77, "parting_N5–C6_Å": 1.42, "bonded": "C to 1 Si (×2)"}, "top": {"eV_against_the_top_on_the_structures_mesh": 0.0, "parting_N5–C6_Å": 2.03, "bonded": "C to 1 Si (×2)"}, "after": {"eV_against_the_top_on_the_structures_mesh": -0.83, "parting_N5–C6_Å": 3.62, "bonded": "C to 1 Si; C to 1 Ni and 1 Si"}}, "at_the_top": {"bonds_to_the_slab_Å": {"C1–Si(s)": [1.98], "C6–Si(s)": [1.83]}, "own_bonds_Å": {"C1–H2": 1.1, "C1–H3": 1.1, "C1–C4": 1.43, "C4–N5": 1.17, "C6–H7": 1.09, "C6–H8": 1.09}, "bader_charge_e": -1.06, "bader_charges_e": {"C1": -0.45, "H2": 0.08, "H3": 0.08, "C4": 0.85, "N5": -1.13, "C6": -0.64, "H7": 0.08, "H8": 0.08}, "work_function_eV": {"clean": 4.74, "with_it": 4.41}, "largest_move_of_a_slab_atom_Å": 0.1, "wavenumbers_cm-1": "380i 67 106 115 173 209 361 379 549 600 648 671 795 896 968 1043 1096 1322 1363 2149 2948 3002 3016 3118", "structure_Å": "C1 0.00 0.00 2.00; H2 0.62 -0.85 2.34; H3 -1.03 -0.13 2.37; C4 0.58 1.23 2.45; N5 1.09 2.24 2.74; C6 2.38 3.41 1.69; H7 2.18 4.34 2.23; H8 3.25 2.86 2.04; Si(s) -0.04 -0.07 0.02; Si(s) 1.86 3.22 -0.06"}}, "run_times": ["a search for a fragment's poses with the learned potential PET-MAD (116 atoms): 906 s on 16 vCPUs (Intel Xeon).", "a search for a step's saddles with the learned potential PET-MAD (116 atoms): 1,210 s on 16 vCPUs (AMD EPYC).", "rev-vdW-DF2 search for a saddle and its ends in our DFT code, with the learned potential PET-MAD choosing the steps (116 atoms): 1,775 s on 16 vCPUs (Intel Xeon).", "rev-vdW-DF2 relaxation of a slab in our DFT code (108 atoms): 33 s on 16 vCPUs (AMD EPYC).", "rev-vdW-DF2 single point on a slab in our DFT code, with a search for lower electronic states, 3 runs (108 to 116 atoms): 26 to 305 s each on 16 vCPUs (AMD EPYC).", "r²SCAN+rVV10 single point on a slab in our DFT code, with a search for lower electronic states, 2 runs (108 to 116 atoms): 128 to 254 s each on 16 vCPUs (AMD EPYC, Intel Xeon).", "optB88-vdW single point on a slab in our DFT code, with a search for lower electronic states, 2 runs (108 to 116 atoms): 47 to 59 s each on 16 vCPUs (AMD EPYC).", "RPBE single point on a slab in our DFT code, with a search for lower electronic states, 2 runs (108 to 116 atoms): 45 to 100 s each on 16 vCPUs (AMD EPYC).", "searches for saddles and their ends with a learned potential, and not DFT (116 atoms): 21 s on one shared H100.", "rev-vdW-DF2 force constants of an adsorbate by finite differences in our DFT code, 2 runs (116 atoms): 1,140 to 1,537 s each on 16 vCPUs (AMD EPYC, Intel Xeon)."]}